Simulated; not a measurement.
{"series": "The ions of NbFₙ, in the gas", "what_changes": "the number of F ligands, n", "about": "These values are gathered from the members' own records, and the series may have further members that aren't given here. A pair of members is compared in the methods that have both. The methods disagree on it if two put it in opposite orders, each by more than any stated margin, and it's otherwise too close to tell if one is within that margin. Signs are counted likewise. A percentage is null where the mean size is within the margin. Agreement between methods doesn't show that they're right.", "quantities": [{"quantity": "the vertical ionisation energy, in eV", "methods_and_checks": ["Single points in PySCF, in a triple-zeta basis with diffuse functions (quadruple zeta for CCSD(T)), on ωB97X-D3(BJ) structures, with a shared spin–orbit shift and, unless the value is vertical, zero-point energy. A member may never have been made. The check that follows covers only the members that are marked as within it. On 24 measured vertical ionisation energies of transition metals' compounds (d⁰ and d¹⁰ halides and oxides, metallocenes and two carbonyls), ωB97M-V is off by a mean of 0.22 eV (2.3%), which passes the limit of 5% that was set beforehand, as do its trends."], "members": [{"member": "NbF", "note": "In r²SCAN-D4, NbF⁺ at the neutral's structure slid away from the electronic state that it started in.", "ωB97M-V": 7.25, "PBE0-D3(BJ)": 7.46, "r²SCAN-D4": 7.52, "B2GP-PLYP-D3(BJ)": 7.3, "CCSD(T)": 7.4}, {"member": "NbF2", "ωB97M-V": 8.06, "PBE0-D3(BJ)": 8.29, "r²SCAN-D4": 8.46, "B2GP-PLYP-D3(BJ)": 8.2, "CCSD(T)": 8.28}, {"member": "NbF3", "note": "The singlet of NbF3 lies too close to its triplet to be sure of its spin.", "ωB97M-V": 8.75, "PBE0-D3(BJ)": 8.8, "r²SCAN-D4": 8.57, "B2GP-PLYP-D3(BJ)": 8.67, "CCSD(T)": 8.71}, {"member": "NbF4", "ωB97M-V": 9.08, "PBE0-D3(BJ)": 9.04, "r²SCAN-D4": 8.71, "B2GP-PLYP-D3(BJ)": 8.92, "CCSD(T)": 8.98}, {"member": "NbF5", "ωB97M-V": 15.08, "PBE0-D3(BJ)": 14.58, "r²SCAN-D4": 13.97, "B2GP-PLYP-D3(BJ)": 15.28, "CCSD(T)": 15.27}], "agreement": {"margin": 0.05, "all methods": {"on_each_member's_sign": {"agree": 5, "disagree": 0}, "on_each_pair's_order": {"agree": 10, "disagree": 0}}, "PBE0-D3(BJ) against ωB97M-V": {"on_each_member's_sign": {"agree": 5, "disagree": 0}, "on_each_pair's_order": {"agree": 10, "disagree": 0}, "mean_difference": -0.01, "mean_absolute_difference_as_percent_of_the_mean_size": 2.1, "mean_absolute_difference_in_changes_between_members_as_percent_of_their_mean_size": 10.3}, "r²SCAN-D4 against ωB97M-V": {"on_each_member's_sign": {"agree": 5, "disagree": 0}, "on_each_pair's_order": {"agree": 10, "disagree": 0}, "mean_difference": -0.198, "mean_absolute_difference_as_percent_of_the_mean_size": 4.8, "mean_absolute_difference_in_changes_between_members_as_percent_of_their_mean_size": 21.9}, "B2GP-PLYP-D3(BJ) against ωB97M-V": {"on_each_member's_sign": {"agree": 5, "disagree": 0}, "on_each_pair's_order": {"agree": 10, "disagree": 0}, "mean_difference": 0.03, "mean_absolute_difference_as_percent_of_the_mean_size": 1.3, "mean_absolute_difference_in_changes_between_members_as_percent_of_their_mean_size": 5.6}, "CCSD(T) against ωB97M-V": {"on_each_member's_sign": {"agree": 5, "disagree": 0}, "on_each_pair's_order": {"agree": 10, "disagree": 0}, "mean_difference": 0.084, "mean_absolute_difference_as_percent_of_the_mean_size": 1.5, "mean_absolute_difference_in_changes_between_members_as_percent_of_their_mean_size": 5.2}}}, {"quantity": "the adiabatic ionisation energy, in eV", "methods_and_checks": ["Single points in PySCF, in a triple-zeta basis with diffuse functions (quadruple zeta for CCSD(T)), on ωB97X-D3(BJ) structures, with a shared spin–orbit shift and, unless the value is vertical, zero-point energy. A member may never have been made. Each ion has the lowest form that any start reached. Other isomers weren't searched for, and may lie lower. The check that follows covers only the members that are marked as within it. On 23 measured adiabatic ionisation energies of transition metals' compounds (small oxides, carbonyls, Cp compounds and three monofluorides), ωB97M-V is off by a mean of 0.22 eV (2.9%), which passes the limit of 5% that was set beforehand, as do its trends."], "members": [{"member": "NbF", "note": "In B2GP-PLYP-D3(BJ), NbF⁺ slid away from the electronic state that it started in.", "ωB97M-V": 7.2, "PBE0-D3(BJ)": 7.38, "r²SCAN-D4": 7.41, "B2GP-PLYP-D3(BJ)": 7.28, "CCSD(T)": 7.39}, {"member": "NbF2", "ωB97M-V": 7.93, "PBE0-D3(BJ)": 8.12, "r²SCAN-D4": 8.28, "B2GP-PLYP-D3(BJ)": 8.08, "CCSD(T)": 8.16}, {"member": "NbF3", "note": "The singlet of NbF3 lies too close to its triplet to be sure of its spin.", "ωB97M-V": 8.33, "PBE0-D3(BJ)": 8.33, "r²SCAN-D4": 8.19, "B2GP-PLYP-D3(BJ)": 8.29, "CCSD(T)": 8.32}, {"member": "NbF4", "ωB97M-V": 8.25, "PBE0-D3(BJ)": 8.19, "r²SCAN-D4": 8.0, "B2GP-PLYP-D3(BJ)": 8.16, "CCSD(T)": 8.2}, {"member": "NbF5", "ωB97M-V": 13.22, "PBE0-D3(BJ)": 13.14, "r²SCAN-D4": 13.21, "B2GP-PLYP-D3(BJ)": 13.23, "CCSD(T)": 13.28}], "agreement": {"margin": 0.05, "all methods": {"on_each_member's_sign": {"agree": 5, "disagree": 0}, "on_each_pair's_order": {"agree": 8, "disagree": 2}}, "PBE0-D3(BJ) against ωB97M-V": {"on_each_member's_sign": {"agree": 5, "disagree": 0}, "on_each_pair's_order": {"agree": 10, "disagree": 0}, "mean_difference": 0.046, "mean_absolute_difference_as_percent_of_the_mean_size": 1.1, "mean_absolute_difference_in_changes_between_members_as_percent_of_their_mean_size": 6.3}, "r²SCAN-D4 against ωB97M-V": {"on_each_member's_sign": {"agree": 5, "disagree": 0}, "on_each_pair's_order": {"agree": 8, "disagree": 2}, "mean_difference": 0.032, "mean_absolute_difference_as_percent_of_the_mean_size": 2.1, "mean_absolute_difference_in_changes_between_members_as_percent_of_their_mean_size": 12.5}, "B2GP-PLYP-D3(BJ) against ωB97M-V": {"on_each_member's_sign": {"agree": 5, "disagree": 0}, "on_each_pair's_order": {"agree": 10, "disagree": 0}, "mean_difference": 0.022, "mean_absolute_difference_as_percent_of_the_mean_size": 0.8, "mean_absolute_difference_in_changes_between_members_as_percent_of_their_mean_size": 4.8}, "CCSD(T) against ωB97M-V": {"on_each_member's_sign": {"agree": 5, "disagree": 0}, "on_each_pair's_order": {"agree": 9, "disagree": 0, "too_close_to_tell": 1}, "mean_difference": 0.084, "mean_absolute_difference_as_percent_of_the_mean_size": 1.2, "mean_absolute_difference_in_changes_between_members_as_percent_of_their_mean_size": 6.1}}}, {"quantity": "the adiabatic electron affinity, in eV", "methods_and_checks": ["Single points in PySCF, in a triple-zeta basis with diffuse functions (quadruple zeta for CCSD(T)), on ωB97X-D3(BJ) structures, with a shared spin–orbit shift and, unless the value is vertical, zero-point energy. A member may never have been made. Each ion has the lowest form that any start reached. Other isomers weren't searched for, and may lie lower. The check that follows covers only the members that are marked as within it. On 36 measured adiabatic electron affinities of transition metals' compounds (mostly oxides and carbonyls, with only two halides), ωB97M-V is off by a mean of 0.20 eV (9.8%), which passes the limit of 12% that was set beforehand, as do its trends."], "members": [{"member": "NbF", "note": "The methods disagree on the spin of NbF⁻: the sextet is lower in r²SCAN-D4, by up to 0.13 eV. The relaxed NbF⁻ is taken as the quartet in every method.", "ωB97M-V": 0.92, "PBE0-D3(BJ)": 0.73, "r²SCAN-D4": 0.69, "B2GP-PLYP-D3(BJ)": 0.86, "CCSD(T)": 1.05}, {"member": "NbF2", "ωB97M-V": 1.11, "PBE0-D3(BJ)": 0.82, "r²SCAN-D4": 0.71, "B2GP-PLYP-D3(BJ)": 1.0, "CCSD(T)": 1.11}, {"member": "NbF3", "note": "The methods disagree on the spin of NbF3⁻: the quartet is lower in PBE0-D3(BJ) and r²SCAN-D4, by up to 0.12 eV. The relaxed NbF3⁻ is taken as the doublet in every method. The singlet of NbF3 lies too close to its triplet to be sure of its spin.", "ωB97M-V": 1.06, "PBE0-D3(BJ)": 0.92, "r²SCAN-D4": 0.91, "B2GP-PLYP-D3(BJ)": 1.06, "CCSD(T)": 1.14}, {"member": "NbF4", "ωB97M-V": 1.66, "PBE0-D3(BJ)": 1.37, "r²SCAN-D4": 1.33, "B2GP-PLYP-D3(BJ)": 1.59, "CCSD(T)": 1.73}, {"member": "NbF5", "ωB97M-V": 1.96, "PBE0-D3(BJ)": 1.8, "r²SCAN-D4": 1.54, "B2GP-PLYP-D3(BJ)": 1.85, "CCSD(T)": 1.9}], "agreement": {"margin": 0.05, "all methods": {"on_each_member's_sign": {"agree": 5, "disagree": 0}, "on_each_pair's_order": {"agree": 8, "disagree": 0, "too_close_to_tell": 2}}, "PBE0-D3(BJ) against ωB97M-V": {"on_each_member's_sign": {"agree": 5, "disagree": 0}, "on_each_pair's_order": {"agree": 9, "disagree": 0, "too_close_to_tell": 1}, "mean_difference": -0.214, "mean_absolute_difference_as_percent_of_the_mean_size": 15.9, "mean_absolute_difference_in_changes_between_members_as_percent_of_their_mean_size": 16.0}, "r²SCAN-D4 against ωB97M-V": {"on_each_member's_sign": {"agree": 5, "disagree": 0}, "on_each_pair's_order": {"agree": 8, "disagree": 0, "too_close_to_tell": 2}, "mean_difference": -0.306, "mean_absolute_difference_as_percent_of_the_mean_size": 22.8, "mean_absolute_difference_in_changes_between_members_as_percent_of_their_mean_size": 26.5}, "B2GP-PLYP-D3(BJ) against ωB97M-V": {"on_each_member's_sign": {"agree": 5, "disagree": 0}, "on_each_pair's_order": {"agree": 9, "disagree": 0, "too_close_to_tell": 1}, "mean_difference": -0.07, "mean_absolute_difference_as_percent_of_the_mean_size": 5.2, "mean_absolute_difference_in_changes_between_members_as_percent_of_their_mean_size": 10.1}, "CCSD(T) against ωB97M-V": {"on_each_member's_sign": {"agree": 5, "disagree": 0}, "on_each_pair's_order": {"agree": 9, "disagree": 0, "too_close_to_tell": 1}, "mean_difference": 0.044, "mean_absolute_difference_as_percent_of_the_mean_size": 5.1, "mean_absolute_difference_in_changes_between_members_as_percent_of_their_mean_size": 17.2}}}, {"quantity": "the peak of the total cross section for ionisation by electrons, in Å²", "methods_and_checks": ["The binary-encounter-Bethe (BEB) model, on PySCF's Hartree–Fock orbitals with its threshold moved to DFT's ionisation energy, or on G₀W₀'s levels from ωB97X-D3(BJ). Both have core potentials beyond Ne. On 1 measured peak cross section of a transition metal's compound, BEB on Hartree–Fock's levels is off by 0.30 Å² (2.0%), but that is too few to judge."], "members": [{"member": "NbF", "BEB on Hartree–Fock's levels": 6.44, "BEB on G₀W₀'s levels": 7.76}, {"member": "NbF2", "BEB on Hartree–Fock's levels": 6.33, "BEB on G₀W₀'s levels": 7.56}, {"member": "NbF3", "note": "The singlet of NbF3 lies too close to its triplet to be sure of its spin.", "BEB on Hartree–Fock's levels": 6.8, "BEB on G₀W₀'s levels": 8.23}, {"member": "NbF4", "BEB on Hartree–Fock's levels": 7.2, "BEB on G₀W₀'s levels": 8.84}, {"member": "NbF5", "BEB on Hartree–Fock's levels": 7.94, "BEB on G₀W₀'s levels": 9.51}], "agreement": {"BEB on G₀W₀'s levels against BEB on Hartree–Fock's levels": {"on_each_member's_sign": {"agree": 5, "disagree": 0}, "on_each_pair's_order": {"agree": 10, "disagree": 0}, "mean_difference": 1.44, "mean_absolute_difference_as_percent_of_the_mean_size": 20.7, "mean_absolute_difference_in_changes_between_members_as_percent_of_their_mean_size": 26.9}}}, {"quantity": "the mean static electronic polarisability, in Å³", "methods_and_checks": ["ωB97M-V without its VV10 term, in PySCF, with all electrons in x2c-TZVPPall and diffuse functions. The polarisability is the electronic part alone, from the dipole in small static fields. The check that follows covers only the members that are marked as within it. On 16 measured polarisabilities (of hydrides, halides, three metallocenes and OsO4), ωB97M-V is off by a mean of 0.31 Å³ (3.6%), which passes the limit of 6% that was set beforehand, as do its trends."], "members": [{"member": "NbF", "ωB97M-V": 11.8}, {"member": "NbF2", "ωB97M-V": 7.82}, {"member": "NbF3", "note": "The singlet of NbF3 lies too close to its triplet to be sure of its spin.", "ωB97M-V": 5.96}, {"member": "NbF4", "ωB97M-V": 5.65}, {"member": "NbF5", "ωB97M-V": 6.06}]}]}